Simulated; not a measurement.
{"formula": "ZnPt(CN)4", "space_group": "P4_2/mcm", "property": "surface energy and band edges", "of": {"face": "(1 1 1)", "terminations": ["ZnN (out of ZnCN), with 2 N at 0.32 Å, 2 C at 0.54 Å, Pt at 0.91 Å, C at 1.01 Å, N at 1.18 Å, 2 C at 1.29 Å, 2 N at 1.51 Å, ZnC (out of ZnCN) at 1.80 Å and Pt at 2.74 Å beneath it as cut", "N (out of ZnCN), with C at 1.02 Å, N at 1.19 Å, C (out of ZnCN) at 1.77 Å and Pt at 2.74 Å beneath it as cut"]}, "method": {"name": "r²SCAN on a slab", "program": "dft"}, "notes": ["The cut isn't flat, but goes round some atoms.", "The cut breaks 3.8 Zn–N (1.95 Å) bonds per nm², for the two new faces together.", "The slab's two sides differ, so its energy and stress are their means, and any pair of numbers is in the order of the terminations.", "The slab is bare and stoichiometric. A learned potential (PET-OMat) chose its cut.", "The values leave out spin–orbit coupling.", "The remaining notes are on the crystal's structure and ground state.", "The gap in r²SCAN is typically 20 to 30% too narrow, by our tests.", "With spin–orbit coupling a gap in r²SCAN is usually too narrow, so it needn't be nearer the real one than the gap without."], "caution": "Some of these results are doubtful; see the notes after them.", "values": {"mean_surface_energy_J_per_m2": null, "ionisation_energy_eV": null, "electron_affinity_eV": null}, "structure": {"cell": {"a": 5.357, "c": 13.429}, "sites": [["Zn", "2b", 0, 0, 0.25], ["Pt", "2c", 0.5, 0.5, 0], ["C", "8o", 0.3154, 0.3154, 0.1033], ["N", "8o", 0.2055, 0.2055, 0.1631]], "relaxed_in": "r²SCAN", "starting_structure": "a measured one from the Crystallography Open Database", "slab": {"atoms": 100, "thickness_A": 18.2, "surface_cell": {"a": 7.58, "b": 14.46, "gamma": 74.8}}}, "ground_state": {"method": "r²SCAN", "program": "dft", "energy_above_hull_meV_per_atom": 225, "magnetic_order": "none"}, "notes_on_the_results": {"notes": ["As cut, the slab has an electric field inside, from a polar cut or from charge that passes between its sides, and it wasn't relaxed. Another termination of this face needn't have one. Such a field tilts a slab's levels, and makes its energy depend on its thickness. So its figures are unreliable, and none is given as a value."], "on_the_method": {"known_error": "None applies, since it gives no value."}}, "run_times": {"this_property": ["The learned potential PET-OMat, first guess at the structure, which DFT may not use (20 atoms): 16 s on 4 vCPUs (Intel Xeon).", "The learned potential PET-OMat, screening and relaxations of candidate slabs, 4 runs: from 3.2 min (at most 128 atoms, 1 face) to 15 min (at most 128 atoms, 12 faces) on 16 vCPUs (AMD EPYC), summing to 29 min.", "r²SCAN relaxation in a fixed cell, 8 runs (cell with vacuum): from 19 s (60 atoms, 3 k-points, 5 steps) to 8.0 min (200 atoms, 4 k-points, 11 steps) on 16 vCPUs (Intel Xeon), summing to 19 min.", "r²SCAN single point, 18 runs: from 10 s (60 atoms, 3 k-points, cell with vacuum) to 6.8 min (100 atoms, 32 k-points, cell with vacuum) on 16 vCPUs, summing to 28 min.", "r²SCAN single point, 3 runs: from 19 s (20 atoms, 48 k-points) to 28 s (40 atoms, 20 k-points) on 4 vCPUs (Intel Xeon), summing to 70 s.", "r²SCAN single point with band energies, 4 runs (cell with vacuum): from 2.0 min (100 atoms, 8 k-points, bands at 18 k-points) to 6.3 min (200 atoms, 4 k-points, bands at 14 k-points) on 16 vCPUs (Intel Xeon), summing to 13 min.", "r²SCAN single point with band energies (20 atoms, 16 k-points, bands at 1 k-point): 7 s on 4 vCPUs (Intel Xeon).", "HSE06 single point with band energies (20 atoms, 16 k-points, bands at 2 k-points): 12 s on 16 vCPUs (AMD EPYC).", "HSE06 single point, 4 runs (cell with vacuum): from 98 s (60 atoms, 3 k-points) to 18 min (120 atoms, 4 k-points) on 16 vCPUs (Intel Xeon), summing to 25 min.", "Together these used 30 vCPU-hours.", "These runs were for 6 cuts of its faces together."]}}